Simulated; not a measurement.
{"material": "amorphous Hf₆₂Al₂₇Zr₁₁ oxide", "nominal_atomic_percent": {"Al": 9.42, "Hf": 21.64, "O": 65.1, "Zr": 3.84}, "how_its_cells_were_made": "The learned potential PET-MAD-S 1.6 cooled 6 melts of about 102 atoms (starting temperature 4000 to 4500 K) at 88 to 98 K/ps, with its pressure corrected to DFT's, to 45% of their starting temperature, and then to 300 K in a few ps. VASP, in r²SCAN+rVV10 without spin, then relaxed each glass's atoms and volume at 0 K. Springs kept the hot anions from pairing. So fast a quench leaves more disorder than a real glass has, and the composition may really crystallise or unmix.", "cell": "Number 5 of 6. One cell's values scatter about the glass's.", "atoms_in_the_cell": {"Al": 10, "Hf": 22, "O": 67, "Zr": 4}, "structure": {"method": "A learned potential's quench, last relaxed in r²SCAN+rVV10 by our DFT code.", "cubic_cell_side_angstrom": 10.568, "positions_angstrom": {"Al": [[0.98, 3.28, 7.26], [7.83, 0.81, 9.09], [9.96, 6.93, 10.29], [10.41, 0.07, 5.02], [7.22, 8.79, 0.57], [4.44, 0.95, 2.67], [5.69, 1.07, 7.29], [5.24, 2.33, 4.87], [9.22, 2.75, 3.48], [1.93, 3.87, 9.71]], "Hf": [[8.29, 2.55, 6.52], [6.96, 5.23, 4.83], [6.8, 2.79, 1.59], [9.05, 5.6, 7.42], [7.16, 8.32, 7.22], [4.73, 8.55, 5.06], [7.09, 0.03, 3.83], [3.63, 4.13, 6.39], [4.2, 5.61, 3.46], [7.69, 5.86, 1.63], [9.64, 3.49, 0.07], [1.46, 9.35, 0.22], [3.29, 6.33, 8.66], [1.61, 2.42, 2.91], [1.48, 5.57, 1.46], [9.33, 0.23, 1.43], [0.53, 0.64, 8.53], [4.45, 9.44, 8.64], [3.8, 1.48, 10.38], [4.43, 7.69, 0.86], [6.39, 5.05, 8.94], [2.69, 0.77, 5.8]], "O": [[5.39, 1.32, 1.03], [2.63, 0.04, 9.52], [8.32, 6.38, 3.48], [3.2, 8.14, 9.72], [4.37, 10.34, 6.63], [9.91, 5.44, 0.73], [2.02, 5.59, 10.04], [8.09, 1.46, 2.72], [5.1, 8.02, 7.25], [7.28, 4.43, 6.88], [8.41, 7.43, 0.37], [6.81, 8.96, 5.21], [7.89, 6.66, 5.97], [9.1, 8.69, 6.7], [10.37, 1.86, 2.22], [3.54, 3.26, 9.84], [9.25, 1.16, 7.98], [9.5, 1.63, 5.13], [1.14, 6.65, 3.23], [1.27, 0.81, 4.22], [4.41, 2.25, 6.53], [3.49, 6.04, 1.55], [2.85, 9.43, 4.92], [5.82, 2.02, 3.25], [5.1, 4.09, 4.92], [0.82, 7.47, 0.59], [5.48, 6.64, 4.8], [8.24, 10.05, 10.25], [10.43, 6.41, 5.89], [7.62, 9.64, 2.09], [8.53, 3.83, 1.96], [3.0, 5.66, 5.21], [5.62, 9.04, 10.27], [0.09, 3.86, 3.62], [7.41, 6.69, 8.45], [2.39, 7.46, 7.29], [6.15, 4.88, 2.78], [2.92, 1.36, 1.74], [1.82, 3.37, 5.61], [0.39, 8.68, 4.83], [5.0, 6.33, 9.84], [9.0, 9.9, 4.17], [9.96, 3.86, 6.76], [6.6, 1.33, 5.62], [6.95, 2.13, 8.11], [8.03, 3.54, 4.61], [4.72, 5.08, 7.73], [2.53, 4.31, 3.06], [1.19, 3.6, 0.86], [8.66, 4.45, 9.15], [4.92, 0.84, 8.9], [0.54, 9.17, 8.89], [0.8, 10.33, 6.59], [3.63, 1.67, 4.2], [1.88, 1.74, 7.47], [0.23, 0.52, 10.54], [0.49, 2.97, 9.09], [6.26, 7.38, 1.59], [0.36, 9.57, 2.04], [10.23, 6.75, 8.56], [3.0, 9.13, 1.55], [2.16, 4.52, 7.86], [6.79, 10.15, 7.96], [6.64, 4.41, 0.29], [5.14, 10.06, 3.5], [3.75, 7.64, 3.44], [8.22, 1.97, 0.1]], "Zr": [[1.85, 8.64, 3.32], [0.59, 8.21, 7.09], [9.03, 7.91, 4.72], [1.05, 5.17, 4.73]]}}, "density": {"method": "The volume that VASP's r²SCAN+rVV10 gave after the learned potential's quench.", "known_error": "It was 4% from the measured density (root mean square) in 45 oxide glasses and dense films.", "g_per_cm3": 7.93}, "thermal_conductivity": {"method": "Calculated by the harmonic theory of Allen and Feldman, in r²SCAN+rVV10 without spin, by our plane-wave PAW DFT code. That relaxed the cell's atoms again at its volume, to 0.003 eV/Å, and found its force constants by perturbation theory, at 500 eV and Γ. They were interpolated to 4×4×4 wavevectors, with the long-ranged forces of the Born charges. A mode's diffusivity sums its couplings to the others by the heat flux, and we gave that sum's delta function a Gaussian's standard deviation of 1.2 meV, which is four spacings of the lower half of the modes. The modes have Bose–Einstein statistics, and the structure is frozen at every temperature. Anharmonicity, the long free paths of sound waves, any electrons' heat and a film's interfaces are left out.", "known_error": "It usually reads low, and it failed its check on films. For about 55 bulk oxide glasses at room temperature, it gave a median 0.8 of the measured value, and 0.65 to 1.1 for eight in ten. About a quarter of those were measured as diffusivities, which we multiplied by our own heat capacities. For 19 oxide and nitride films the median was 0.8 too, but that range was 0.5 to 1.6, and it predicted the changes between one laboratory's films no better than assuming none. In–Zn and In–Ga–Zn oxides read 0.45 to 0.75, and no oxide of Hf or Zr could be checked. Other temperatures are nearly unchecked, and the cold values can be much lower still, as Si₃N₄'s was at 100 K.", "at_300_k_w_per_m_k": 0.89, "along_x_y_and_z_at_300_k_w_per_m_k": [0.874, 0.846, 0.949], "by_temperature_w_per_m_k": {"100 K": 0.382, "150 K": 0.559, "200 K": 0.702, "250 K": 0.81, "300 K": 0.89, "400 K": 0.991, "500 K": 1.05, "600 K": 1.08}}, "dielectric_response": {"method": "Perturbation theory in r²SCAN+rVV10 by our DFT code, on a shifted 2×2×2 mesh, with the ions' part from the harmonic modes at Γ. One soft mode can dominate that part in a cell.", "known_error": "These weren't themselves checked against measurements. In 356 oxide cells both constants were a median 2% above those of a method in VASP, whose static constant erred by about 25% against measured oxides. That one was 1.6 to 1.8 times too high for five of nine films with much La or Zr, and only 0.4 to 0.6 of the four highest measured constants, those of Nb₂O₅, SrTa₂O₆, LaLuO₃ and a bismuth borate.", "electronic_dielectric_constant": 4.18, "static_dielectric_constant": 18.0, "mean_born_charges_e": {"Al": 3.05, "Hf": 4.92, "O": -2.37, "Zr": 5.02}}, "run_times": ["r²SCAN+rVV10 relaxation, perturbation theory with a field and Allen–Feldman sums in our DFT code (103 atoms): 657 s on 16 vCPUs (AMD EPYC)."]}